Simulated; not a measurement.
{"formula": "PuOF", "space_group": "P4/nmm", "property": "surface energy and band edges", "of": {"face": "(1 0 1)", "termination": "OF, with Pu at 0.70 Å beneath it as cut"}, "method": {"name": "r²SCAN on a slab, with HSE06 for the band edges that are marked so", "program": "dft", "known_error": "Magnets with a gap are untested, and on ten faces of other crystals ionisation energies were on average 0.8 eV too low in r²SCAN and 0.4 eV off in HSE06, and up to 1.7 and 1.1 too low."}, "notes": ["The slab was started in the crystal's magnetic order, and no other was tried at the face.", "Its f electrons can settle in other orbitals than the crystal's, which isn't checked directly. In our tests that moved a metal's surface energy by about 0.1 J/m², and made an oxide's far too high.", "The band edges are the crystal's own, and leave out the face's states in the gap.", "The moments are sizes, for each element's outermost atoms, however deep those lie. Each is within a sphere whose radius is about 0.4 of its atom's shortest bond, so a change in that bond at the face changes the value by that alone.", "The cut breaks 7.1 Pu–F (2.51 Å) and 7.1 Pu–O (2.34 Å) bonds per nm², for the two new faces together.", "The slab's atoms weren't shaken in DFT, so any distortion that orders the orbitals at the face may have been missed. In our tests with a U on six faces whose ions have a choice of orbitals, shaking lowered two surface energies, by 12 and 23%.", "The slab is bare and stoichiometric. A learned potential (PET-OMat) chose its cut and starting positions, from which r²SCAN relaxed it, with its middle held. A reconstruction may have been missed.", "The remaining notes are on the crystal's structure and ground state.", "A partly filled 5f shell has several states in r²SCAN, and a calculation can end in one that is up to 0.1 eV per atom above the lowest, with another gap and another ranking of the magnetic orders.", "r²SCAN puts the filled 5f levels of plutonium too high and the empty ones too low, so the real gap may be much wider than r²SCAN's, as it was by 1.5 to 2 eV in our tests of three dioxides.", "r²SCAN can choose the wrong magnetic order, or give one to a crystal that really has none."], "caution": "Some of these results are doubtful; see the notes after them.", "values": {"surface_energy_J_per_m2": 0.75, "ionisation_energy_eV": 2.93, "electron_affinity_eV": 2.38, "ionisation_energy_hse06_eV": 4.27, "electron_affinity_hse06_eV": 1.23, "gap_at_face_eV": 0.34, "empty_surface_states_below_conduction_bottom_eV": 0.21, "tensile_surface_stress_averaged_over_directions_N_per_m": 2.6, "outer_atoms_move_out_from_slab_middle_A": {"F": -0.12, "O": -0.04}, "moment_within_spheres_of_topmost_atoms_μB": {"Pu": 4.36}, "their_moment_within_spheres_in_the_crystal_μB": {"Pu": 4.38}}, "structure": {"origin_choice": 2, "cell": {"a": 3.975, "c": 5.724}, "sites": [["Pu", "2c", 0.25, 0.25, 0.2158], ["O", "2a", 0.75, 0.25, 0], ["F", "2b", 0.75, 0.25, 0.5]], "relaxed_in": "r²SCAN", "starting_structure": "a calculated one from the Materials Project", "slab": {"atoms": 36, "thickness_A": 19.4, "surface_cell": {"a": 4.04, "b": 6.93, "gamma": 90.0}}}, "ground_state": {"method": "r²SCAN", "program": "dft", "energy_above_hull_meV_per_atom": 0, "magnetic_order": "antiferromagnetic"}, "notes_on_the_results": {"notes": ["The final run, on a finer mesh than the relaxation's, leaves forces of up to 0.15 eV/Å, so the moves are rough.", "The values leave out spin–orbit coupling, which takes the crystal's gap from 0.56 to 0.51 eV, and can move both band edges.", "The remaining notes are on the crystal's structure and ground state.", "The ground state's moments on plutonium are the spins alone, without the orbital moments that spin–orbit coupling brings. The real moments on plutonium, and their order, may be quite different, or they may vanish.", "A distortion to a lower symmetry strains the crystal by up to 1.7% and shifts atoms by up to 0.05 Å, which is averaged out in the structure that is given."]}, "run_times": {"this_property": ["The learned potential PET-OMat, first guess at the structure, which DFT may not use (12 atoms): 8 s on 4 vCPUs (AMD EPYC).", "The learned potential PET-OMat, screening and relaxations of candidate slabs, 3 runs (at most 96 atoms): from 34 s (1 face) to 3.0 min (12 faces) on 16 vCPUs (AMD EPYC), summing to 4.3 min.", "r²SCAN relaxation in a fixed cell, 6 runs (spin-polarised, cell with vacuum): from 3.6 min (24 atoms, 18 k-points, 4 steps) to 68 min (60 atoms, 16 k-points, 9 steps) on 16 vCPUs (AMD EPYC), summing to 1.9 h.", "r²SCAN single point, 11 runs (spin-polarised): from 51 s (12 atoms, 168 k-points) to 22 min (60 atoms, 25 k-points, cell with vacuum) on 16 vCPUs (AMD EPYC), summing to 58 min.", "r²SCAN single point (24 atoms, 12 k-points, spin-polarised, cell with vacuum): 7.3 min on 4 vCPUs (AMD EPYC).", "r²SCAN single point with band energies, 3 runs (spin-polarised, cell with vacuum): from 8.7 min (36 atoms, 28 k-points, bands at 26 k-points) to 30 min (60 atoms, 25 k-points, bands at 20 k-points) on 16 vCPUs (AMD EPYC), summing to 51 min.", "r²SCAN single point with band energies, 2 runs (6 atoms, bands at 1 k-point, spin-polarised): 36 s (72 k-points) and 74 s (216 k-points) on 4 vCPUs (AMD EPYC).", "HSE06 single point with band energies, 2 runs (6 atoms, 72 k-points, bands at 1 k-point, spin-polarised): 93 s to 1.9 min each on 16 vCPUs (AMD EPYC).", "PBEsol+U single point, 3 runs (6 atoms, 36 k-points, spin-polarised): 8 to 25 s each on 4 vCPUs (AMD EPYC), summing to 42 s.", "PBEsol+U search for the lowest filling of the orbitals (6 atoms, 36 k-points, spin-polarised, light settings): 31 s on 4 vCPUs (AMD EPYC).", "HSE06 single point, with its SCF unconverged, 5 runs (spin-polarised, cell with vacuum): from 2.7 min (24 atoms, 12 k-points) to 15 min (36 atoms, 9 k-points) on 16 vCPUs (AMD EPYC), summing to 33 min.", "HSE06 single point (24 atoms, 12 k-points, spin-polarised, cell with vacuum): 44 min on 16 vCPUs (AMD EPYC).", "Together these used 83 vCPU-hours.", "These runs were for 3 cuts of its faces together."]}}